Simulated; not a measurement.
{"formula": "Hg5In4Cl4", "space_group": "C2/m", "property": "plasma frequency and Fermi velocity", "method": {"name": "r²SCAN+rVV10", "program": "The DFT code and BoltzTraP2 26.3.1", "known_error": "In our tests on 28 metals, its plasma frequencies missed the measured ones by 13% in the median and were mostly too high, most of all in the magnets Fe and FeSn, at 1.7 and 2.6 times the measured."}, "notes": ["BoltzTraP2 interpolated the bands from 464 irreducible k-points. The sums over the Fermi surface are at 300 K, without spin–orbit coupling. The plasma frequency is Drude's, unscreened. All electrons are taken to have one mean free path λ, which isn't calculated. Correlations that make electrons heavier are left out."], "values": {"plasma_frequency_eV": 1.97, "rms_fermi_velocity_1e5_m_per_s": 5.21, "resistivity_times_mean_free_path_1e-16_ohm_m2": 72.5, "lowest_plasma_frequency_eV": 1.05, "highest_plasma_frequency_eV": 2.84, "resistivity_times_mean_free_path_along_best_axis_1e-16_ohm_m2": 37.7, "resistivity_times_mean_free_path_along_worst_axis_1e-16_ohm_m2": 191}, "structure": {"cell": {"a": 15.611, "b": 3.875, "c": 13.095, "beta": 115.7}, "sites": [["Hg", "2a", 0, 0, 0], ["Hg", "4i", 0.3448, 0, 0.0376], ["Hg", "4i", 0.3699, 0, 0.8212], ["In", "4i", 0.1263, 0, 0.3538], ["In", "4i", 0.305, 0, 0.2403], ["Cl", "4i", 0.0555, 0, 0.6707], ["Cl", "4i", 0.3435, 0, 0.4846]], "relaxed_in": "r²SCAN+rVV10", "starting_structure": "a calculated one from the Alexandria database"}, "ground_state": {"method": "r²SCAN+rVV10", "program": "dft", "energy_above_hull_meV_per_atom": 61, "magnetic_order": "none"}, "notes_on_the_results": {"notes": ["The plasma frequency is 2.84 eV along b, 1.56 at 8° from a and 1.05 at 8° from the normal to the ab plane, with a root mean square of 1.97. On their own k-mesh, these sums have 0.15 states per eV and atom at the Fermi level.", "The resistivity times λ is 37.7 × 10⁻¹⁶ Ω m² along b, 104 at 12° from a and 191 at 12° from the normal to the ab plane, with a harmonic mean of 72.5."]}, "run_times": {"this_property": ["r²SCAN+rVV10 single point with band energies, 5 runs (13 atoms, 144 k-points): from 9 s (bands at 64 k-points) to 39 s (bands at 320 k-points) on 16 vCPUs, summing to 2.6 min.", "BoltzTraP2, band interpolation and Boltzmann transport, 3 runs (13 atoms, 4 bands): from 2 s (64 irreducible k-points) to 3 s (464 irreducible k-points) on 4 vCPUs (AMD EPYC), summing to 7 s.", "Together these used 42 vCPU-minutes."]}}